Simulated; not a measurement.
{"formula": "DyCoSn", "space_group": "Pnma", "property": "surface energy and work function", "of": {"face": "(1 0 0)", "termination": "Dy, with Co at 0.98 Å beneath it as cut"}, "method": {"name": "r²SCAN on a slab", "program": "our DFT code", "known_error": "In our r²SCAN tests on four faces of Fe and Ni, work functions were 0.25 to 1.0 eV too low, and Fe's mean surface energy matched measurement; other magnets' are untested."}, "notes": ["The slab was started in the crystal's magnetic order, and no other was tried at the face.", "The surface stress is rough: in our test on one face of a metal, it went from 0.8 to 1.9 N/m with the mesh and the thickness.", "The moments are sizes, for each element's outermost atoms, however deep those lie. Each is within a sphere whose radius is about 0.4 of its atom's shortest bond, so a change in that bond at the face changes the value by that alone.", "The cut breaks 17.6 Dy–Co (2.95 to 3.70 Å), 17.6 Dy–Sn (3.17 to 3.29 Å), 5.9 Co–Sn (2.70 Å) and 5.9 Dy–Dy (3.72 Å) bonds per nm², for the two new faces together.", "The slab is bare and stoichiometric. A learned potential (PET-OMat) chose its cut and starting positions, from which r²SCAN relaxed it. A reconstruction may have been missed, and no other thickness was tried.", "The values leave out spin–orbit coupling.", "The remaining notes are on the crystal's structure and ground state.", "Dy is calculated as trivalent, with its 4f electrons held in the core, so their moment and levels are left out. Its PAW file is pslibrary's, regenerated with an added f projector that was set by agreement with VASP.", "r²SCAN puts the magnetic metals Cr, Fe and Co too low in energy beside many of their compounds, so one that has been made can seem unstable, most of all where that element is among its competing phases.", "A non-collinear magnetic order, of which none was calculated, may be lower.", "The ground state's values with spin–orbit coupling are our DFT code's without it, plus the changes that VASP finds in r²SCAN, since our DFT code can't add it with our PAW files that hold 4f electrons in the core.", "r²SCAN can give a metal moments that are too large, or that the real one lacks, and can choose the wrong order."], "caution": "The crystal's structure or ground state is in some doubt; see the notes after the results.", "values": {"surface_energy_J_per_m2": 1.41, "work_function_eV": 2.58, "tensile_surface_stress_averaged_over_directions_N_per_m": 1.0, "outer_atoms_move_out_from_slab_middle_A": {"Dy": -0.27}, "moment_within_spheres_of_topmost_atoms_μB": {"Co": 1.58}, "their_moment_within_spheres_in_the_crystal_μB": {"Co": 1.62}}, "structure": {"cell": {"a": 7.344, "b": 4.584, "c": 7.437}, "sites": [["Dy", "4c", 0.024, 0.25, 0.2119], ["Co", "4c", 0.3429, 0.25, 0.9335], ["Sn", "4c", 0.2084, 0.25, 0.6026]], "relaxed_in": "r²SCAN", "starting_structure": "a calculated one from the Materials Project", "slab": {"atoms": 24, "thickness_A": 14.7, "surface_cell": {"a": 4.58, "b": 7.44, "gamma": 90.0}}}, "ground_state": {"method": "r²SCAN", "program": "our DFT code", "energy_above_hull_meV_per_atom": 51, "magnetic_order_without_4f_moments": "antiferromagnetic"}, "notes_on_the_results": {"notes": ["The remaining notes are on the crystal's structure and ground state.", "Learned potentials relaxed some other structures of this formula and put them higher, and DFT didn't calculate them, so one may still be lower."]}, "run_times": {"this_property": ["The learned potential PET-OMat, first guess at the structure, which DFT may not use (12 atoms): 10 s on 4 vCPUs (AMD EPYC).", "The learned potential PET-OMat, screening and relaxations of candidate slabs, 3 runs (at most 96 atoms): from 53 s (1 face) to 3.6 min (14 faces) on 16 vCPUs, summing to 5.4 min.", "Our DFT code, r²SCAN relaxation in a fixed cell, 3 runs (24 atoms, spin-polarised, cell with vacuum): from 50 s to 98 s (both of those: 40 k-points, 5 steps) on 16 vCPUs (AMD EPYC), summing to 3.5 min.", "Our DFT code, r²SCAN single point, 6 runs (spin-polarised): from 41 s (12 atoms, 864 k-points) to 5.5 min (24 atoms, 72 k-points, cell with vacuum) on 16 vCPUs, summing to 13 min.", "Together these used 5.9 vCPU-hours.", "These runs were for 3 cuts of its faces together."]}}